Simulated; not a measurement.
{"formula": "Sc4Pt3Au", "space_group": "R-3m", "property": "relaxed structure and formation energy", "method": {"name": "r²SCAN", "program": "our DFT code", "known_error": "On alloys and other crystals with few anions or none in our tests, it missed measured formation enthalpies by 0.05 eV per atom and volumes by 1.5% on average. Its competing phases and elements may have used any of our builds. Put on one zero, their energies agreed within 0.13 meV per atom in nine of ten, but about one magnetic run in fifty ended in another state."}, "notes": ["A learned potential took the relaxation's first steps, and DFT finished it. No distortion of lower symmetry was looked for, except any that an order of spins or orbitals brings, so the crystal may be unstable against one.", "The values with spin–orbit coupling rest on a further run, with no atom moved. All the others leave it out. In our tests on six compounds, our DFT code and VASP differed by 0.01 eV per atom on average in the coupling's effect on the formation energy.", "The hull is built from a list of measured and predicted phases of these elements, in the same method. Most of those were relaxed by a learned potential and then loosely by DFT, which in a few left the potential's cell as it was.", "In our tests the cohesive energies of 22 transition metals missed by 0.4 eV per atom on average, and a compound carries its elements' errors in proportion.", "The states at the Fermi level are averaged over about 0.1 eV.", "A label such as Sc1 counts that element's sites, in the structure's order.", "The formation energy is relative to hcp Sc (ferromagnetic in r²SCAN, unlike the real metal; the moments lower that metal by about 40 meV per Sc atom), fcc Pt and fcc Au.", "Our list of phases has no other structure of this formula, so none was compared."], "values": {"formation_energy_eV_per_atom": -1.192, "energy_above_hull_meV_per_atom": 13, "cohesive_energy_eV_per_atom": 5.76, "band_gap_eV": 0.0, "states_at_fermi_level_per_eV_per_atom": 0.52, "unenhanced_sommerfeld_coefficient_mJ_per_K2_per_mol_of_atoms": 1.22, "density_g_per_cm3": 11.02, "volume_Å3_per_atom": 18.12, "magnetic_order": "none", "formation_energy_with_spin_orbit_eV_per_atom": -1.18, "band_gap_with_spin_orbit_eV": 0.0, "states_at_fermi_level_with_spin_orbit_per_eV_per_atom": 0.42, "dimensions_of_bonding": 3, "is_polar": false, "nearest_neighbours_Å": {"Sc–Pt": 2.81, "Sc–Au": 2.88}, "neighbours": {"Sc1": "5 Pt (1 at 2.83, 3 at 2.86 and 1 at 2.94 Å), 3 Au at 2.88 Å and 6 Sc (3 at 3.30 and 3 at 3.36 Å)", "Sc2": "7 Pt (1 at 2.81, 3 at 2.85 and 3 at 2.87 Å), 1 Au at 2.91 Å and 6 Sc (3 at 3.27 and 3 at 3.30 Å)", "Pt1": "8 Sc (2 at 2.83 and 6 at 2.85 Å) and 6 Pt at 3.29 Å", "Pt2": "8 Sc at 2.81 to 2.94 Å, 3 Pt at 3.29 Å and 3 Au at 3.33 Å", "Au": "8 Sc (6 at 2.88 and 2 at 2.91 Å) and 6 Pt at 3.33 Å"}, "lowest_mixture_of_other_formulas": [{"formula": "ScPt", "space_group": "Cmcm", "share_of_atoms": 0.75, "formation_energy_eV_per_atom": -1.32, "structure_is_from": "OQMD"}, {"formula": "ScAu", "space_group": "Cmcm", "share_of_atoms": 0.25, "formation_energy_eV_per_atom": -0.86, "structure_is_by_analogy": true}], "energy_above_that_mixture_meV_per_atom": 13}, "structure": {"cell": {"a": 4.676, "c": 22.968}, "sites": [["Sc", "6c", 0, 0, 0.1231], ["Sc", "6c", 0, 0, 0.3735], ["Pt", "3a", 0, 0, 0], ["Pt", "6c", 0, 0, 0.2513], ["Au", "3b", 0, 0, 0.5]], "relaxed_in": "r²SCAN", "before_relaxation": {"source": "a calculated one from the Alexandria database", "space_group": "R-3m", "cell": {"a": 4.699, "c": 23.099}, "sites": [["Sc", "6c", 0, 0, 0.1228], ["Sc", "6c", 0, 0, 0.3733], ["Pt", "3a", 0, 0, 0], ["Pt", "6c", 0, 0, 0.2511], ["Au", "3b", 0, 0, 0.5]]}}, "notes_on_the_results": {"notes": ["The ScPt in the mixture lies 15 meV per atom below a measured form, which is in space group Pm-3m (COD 1523662).", "The ScAu in the mixture lies 5 meV per atom below a measured form, which is in space group Pm-3m (COD 1510291).", "The relaxed crystal is itself among the listed phases, one from Alexandria.", "No lower state came from starting with parallel spins."]}, "run_times": {"relaxation_and_ground_state": ["The learned potential PET-MAD, first guess at the structure, which DFT may not use (8 atoms): 14 s on 4 vCPUs (Intel Xeon).", "Our DFT code, r²SCAN single point, 5 runs (8 atoms): from 8 s (64 k-points, spin-polarised) to 17 s (784 k-points) on 4 vCPUs (AMD EPYC), summing to 63 s.", "Our DFT code, r²SCAN relaxation (8 atoms, 256 k-points, 4 steps): 12 s on 4 vCPUs (AMD EPYC).", "Our DFT code, r²SCAN single point with band energies (8 atoms, 338 k-points, bands at 154 k-points): 27 s on 4 vCPUs (AMD EPYC).", "Our DFT code, r²SCAN single point with density of states (8 atoms, 108 k-points, 864-point k-mesh for the density of states): 14 s on 4 vCPUs (AMD EPYC).", "Our DFT code, r²SCAN+SOC single point with density of states (8 atoms, 108 k-points, 864-point k-mesh for the density of states): 15 s on 16 vCPUs (AMD EPYC).", "Together these used 13 vCPU-minutes."]}}